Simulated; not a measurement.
{"formula": "CeEuAl3O7", "space_group": "Cmm2", "property": "Bader charges", "method": {"name": "r²SCAN+U (U = 1 eV on Ce), with Bader's analysis of the density", "program": "our DFT code", "known_error": "In our tests on over 100 crystals, our DFT code's and VASP's mean charges of an element differed by 0.01 e in the median, and by about 0.3 e at most, in perchlorates, where our DFT code's match a calculation with all the electrons."}, "notes": ["Sites are numbered by element in the order of the structure's list, and are given only where an element's atoms differ by 0.05 e or more.", "A Bader charge is not an oxidation state: in a salt it's usually smaller, and in an alloy it also counts how the atoms share the space.", "Our own script averages the atoms' charges, and gives any maximum of the density on a bond between two like atoms of a non-metal or metalloid to those atoms.", "The remaining notes are on the crystal's structure and ground state.", "r²SCAN can make the volume of a compound of divalent Eu 5% too small.", "r²SCAN puts europium's filled 4f states too high, so the real gap may be much wider than r²SCAN's.", "r²SCAN+U can choose the wrong magnetic order, or give one to a crystal that really has none."], "caution": "The crystal's structure or ground state is in some doubt; see the notes after the results.", "values": {"mean_charges_e": {"Ce": 2.18, "Eu": 1.65, "Al": 2.55, "O": -1.64}, "charges_of_unlike_sites_e": {"O1": -1.65, "O2": -1.68, "O3": -1.57, "O4": -1.57, "O5": -1.66, "O6": -1.68}, "mean_basin_volumes_Å3": {"Ce": 18.3, "Eu": 18.4, "Al": 3.5, "O": 16.3}}, "structure": {"cell": {"a": 11.076, "b": 11.157, "c": 5.209}, "sites": [["Ce", "4e", 0, 0.164, 0], ["Eu", "4d", 0.339, 0, 0.0186], ["Al", "4c", 0.25, 0.25, 0.5095], ["Al", "4d", 0.1431, 0, 0.4713], ["Al", "4e", 0, 0.3564, 0.5471], ["O", "2a", 0, 0, 0.3269], ["O", "2b", 0, 0.5, 0.6729], ["O", "4d", 0.134, 0, 0.8044], ["O", "4e", 0, 0.3504, 0.215], ["O", "8f", 0.1237, 0.2859, 0.7016], ["O", "8f", 0.2091, 0.1257, 0.3216]], "relaxed_in": "r²SCAN+U (U = 1 eV on Ce)", "starting_structure": "a guess, made by putting other elements into another crystal's structure, and relaxing or resizing it with learned potentials"}, "ground_state": {"method": "r²SCAN+U", "program": "our DFT code", "energy_above_hull_meV_per_atom": 0, "magnetic_order": "ferromagnetic", "kind_of_order_is_decided_in_this_method": false}, "notes_on_the_results": {"notes": ["The remaining notes are on the crystal's structure and ground state.", "The magnetic order is undecided, since the lowest states are too close to rank with confidence."]}, "run_times": {"this_property": ["Our DFT code, r²SCAN+U single point with Bader charges (24 atoms, 128 k-points, spin-polarised): 2.4 min on 16 vCPUs (Intel Xeon)."]}}